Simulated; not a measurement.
{"formula": "Cr3GeN", "space_group": "Cmcm", "property": "Bader charges", "method": {"name": "r²SCAN, with Bader's analysis of the density", "program": "our DFT code", "known_error": "In our tests on over 100 crystals, our DFT code's and VASP's mean charges of an element differed by 0.01 e in the median, and by about 0.3 e at most, in perchlorates, where our DFT code's match a calculation with all the electrons."}, "notes": ["Sites are numbered by element in the order of the structure's list, and are given only where an element's atoms differ by 0.05 e or more.", "A Bader charge is not an oxidation state: in a salt it's usually smaller, and in an alloy it also counts how the atoms share the space.", "Our own script averages the atoms' charges, and gives any maximum of the density on a bond between two like atoms of a non-metal or metalloid to those atoms.", "Electrons between the atoms, as in an electride, count as an atom's unless the density has a maximum there.", "The remaining notes are on the crystal's structure and ground state.", "r²SCAN can give a metal moments that are too large, or that the real one lacks, and can choose the wrong order.", "r²SCAN puts the magnetic metals Cr, Fe and Co too low in energy beside many of their compounds, so this crystal's energy above the hull may be too high."], "structure": {"cell": {"a": 2.964, "b": 10.514, "c": 7.896}, "sites": [["Cr", "4c", 0, 0.0331, 0.25], ["Cr", "8f", 0, 0.3712, 0.0456], ["Ge", "4c", 0, 0.7398, 0.25], ["N", "4a", 0, 0, 0]], "relaxed_in": "r²SCAN", "starting_structure": "a calculated one from the Open Quantum Materials Database"}, "values": {"mean_charges_e": {"Cr": 0.9, "Ge": -1.04, "N": -1.65}, "charges_of_unlike_sites_e": {"Cr1": 0.83, "Cr2": 0.93}, "mean_basin_volumes_Å3": {"Cr": 10.8, "Ge": 19.0, "N": 10.0}}, "ground_state": {"method": "r²SCAN", "program": "our DFT code", "energy_above_hull_meV_per_atom": 17, "magnetic_order": "antiferromagnetic"}, "run_times": {"this_property": ["Our DFT code, r²SCAN single point with Bader charges (20 atoms, 400 k-points, spin-polarised): 31 s on 16 vCPUs (AMD EPYC)."]}}